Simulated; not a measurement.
{"formula": "Rb3Ca2NpS6", "space_group": "C2/m", "property": "orbital make-up of the electronic states", "method": {"name": "r²SCAN+rVV10, with Löwdin's projections of the states", "program": "our DFT code", "known_error": "In our tests on 61 crystals, our DFT code and VASP agreed within 0.05 eV on a centre and 1 point on a share nine times in ten, but another choice of orbitals often changes a share by 10 to 60% of itself, and typically moves a centre by 0.1 eV, or by 0.3 for an early metal's d and 0.7 for a metal's p."}, "notes": ["Our DFT code projects the states on free atoms' orbitals, made orthogonal by Löwdin's method, and our own script averages over energy, so counts and shares are approximate.", "A shell's centre is the mean energy of the middle 80% of its filled states, over all its element's atoms, and its marks are the means around their 10% and 90% points. Its count includes its share of the bonds, so a formally empty shell has one too.", "Energies are from the valence-band top, and states are counted down to −12 eV, or −17 for Rb 4p, Np 6d and S 3p. A shell may have gaps between its marks, so its centre is a mean and needn't be a level. Weight in a distant band can pull a mark far out, and the centre too.", "In reality the 5f states of Np are much changed by spin–orbit coupling and by correlation, which are left out, so their figures are only a rough guide.", "The shares of the highest filled and the lowest empty state are means over any states that are degenerate with them. Those within 0.3 eV can differ, since a flatter band nearby can outweigh that state.", "The rest of the states lies in shells that aren't named, such as most elements' outer s, or in no orbital, as between the atoms. Most metals' empty p shells aren't projected on, so their neighbours' counts and shares take in part of that weight.", "The empty d shell of Ca is projected on for the shares, and not for the counts.", "The d shells of Ca and Np are wide enough to take in part of the neighbours' states, so their weight in the filled states can be too high.", "These states are calculated without spin–orbit coupling, which would split Rb 4p.", "The remaining notes are on the crystal's structure and ground state.", "A partly filled 5f shell has several states in r²SCAN, and a calculation can end in one that is up to 0.1 eV per atom above the lowest, with another gap and another ranking of the magnetic orders.", "The ground state's moments on neptunium are the spins alone, without the orbital moments that spin–orbit coupling brings. The real moments on neptunium, and their order, may be quite different, or they may vanish.", "r²SCAN puts the filled 5f levels of neptunium too high and the empty ones too low, so the real gap may be much wider than r²SCAN's.", "r²SCAN+rVV10 can choose the wrong magnetic order, or give one to a crystal that really has none."], "caution": "The crystal's structure or ground state is in some doubt; see the notes after the results.", "structure": {"cell": {"a": 7.109, "b": 12.22, "c": 7.913, "beta": 107.11}, "sites": [["Rb", "2a", 0, 0, 0], ["Rb", "4g", 0, 0.3264, 0], ["Ca", "4h", 0, 0.166, 0.5], ["Np", "2d", 0, 0.5, 0.5], ["S", "4i", 0.254, 0, 0.695], ["S", "8j", 0.2208, 0.3449, 0.693]], "relaxed_in": "r²SCAN+rVV10", "starting_structure": "a calculated one from the Alexandria database"}, "values": {"filled_shells": {"Rb 4p": {"electrons_per_atom": 6.0, "centre_eV": -10.46, "lower_mark_eV": -11.2, "upper_mark_eV": -10.2}, "Np 6d": {"electrons_per_atom": 2.6, "centre_eV": null, "lower_mark_eV": null, "upper_mark_eV": -1.8}, "Np 5f": {"electrons_per_atom": 3.9, "centre_eV": -0.98, "lower_mark_eV": -1.7, "upper_mark_eV": -0.1}, "S 3p": {"electrons_per_atom": 5.0, "centre_eV": -1.62, "lower_mark_eV": -2.7, "upper_mark_eV": -0.8}}, "shares_within_0.3_eV_of_the_valence_band_top_percent": {"Np 5f": 65, "S 3p": 31, "Ca 3d": 2, "the rest": 2}, "shares_within_0.3_eV_of_the_conduction_band_bottom_percent": {"Np 5f": 58, "S 3p": 34, "Ca 3d": 2, "the rest": 5}, "shares_of_the_highest_filled_state_percent": {"Np 5f": 59, "S 3p": 38, "Ca 3d": 1, "the rest": 2}, "shares_of_the_lowest_empty_state_percent": {"Np 5f": 65, "S 3p": 26, "Ca 3d": 2, "the rest": 6}, "other_spins_edge_below_the_valence_band_top_eV": 0.61, "other_spins_edge_above_the_conduction_band_bottom_eV": 0.91, "top_and_bottom_have_opposite_spins": false}, "ground_state": {"method": "r²SCAN+rVV10", "program": "our DFT code", "energy_above_hull_meV_per_atom": 18, "magnetic_order": "ferromagnetic", "kind_of_order_is_decided_in_this_method": false}, "notes_on_the_results": {"notes": ["Part of Np 6d lies far down, among the s bands, which pull its lower mark down to −11.7 eV, and can pull its centre too, which comes out at −4.05 eV, so neither is given as a value.", "The highest energy at which Rb 4p holds most of the states is −9.81 eV, and the next band begins 6.65 eV above that.", "The remaining notes are on the crystal's structure and ground state.", "The magnetic order is undecided, since the lowest states are too close to rank with confidence.", "The magnetic order is in doubt, since the runs that ranked the orders may have filled the orbitals differently."]}, "run_times": {"this_property": ["Our DFT code, r²SCAN+rVV10 single point with density of states, 2 runs (12 atoms, 100 k-points, 800-point k-mesh for the density of states, spin-polarised): 2.9 to 3.2 min each on 16 vCPUs (Intel Xeon).", "Of these, the runs added for the analysis of the shells (methods run: r²SCAN+rVV10) used 46 vCPU-minutes.", "Of these, the runs added for the analysis of the band edges (methods run: r²SCAN+rVV10) used 51 vCPU-minutes.", "A calculation may also rest on runs that weren't added for it."]}}